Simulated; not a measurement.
{"formula": "Zr3TiSn", "space_group": "P2_1/c", "property": "relaxed structure and formation energy", "method": {"name": "r²SCAN", "program": "dft", "known_error": "On alloys and other crystals with few anions or none in our tests, it missed measured formation enthalpies by 0.05 eV per atom and volumes by 1.5% on average. Its competing phases and elements may have used any of our builds. Put on one zero, their energies agreed within 0.13 meV per atom in nine of ten, but about one magnetic run in fifty ended in another state."}, "notes": ["A learned potential took the relaxation's first steps, and DFT finished it. No distortion of lower symmetry was looked for, except any that an order of spins or orbitals brings, so the crystal may be unstable against one.", "The values with spin–orbit coupling rest on a further run, with no atom moved and the spins started along c. All the others leave it out.", "The hull is built from a list of measured and predicted phases of these elements, in the same method. Most of those were relaxed by a learned potential and then loosely by DFT, which in a few left the potential's cell as it was.", "In our tests the cohesive energies of 22 transition metals missed by 0.4 eV per atom on average, and a compound carries its elements' errors in proportion.", "The states at the Fermi level are averaged over about 0.1 eV.", "A label such as Zr1 counts that element's sites, in the structure's order.", "Our list of phases has no other structure of this formula, so none was compared.", "r²SCAN puts grey tin, the reference for Sn, about 0.1 eV per atom too far below white tin, the metal (against the real difference in Mehl et al., arXiv:2010.07168). So a metal's formation energy can be about 0.1 eV too high for each Sn atom, as our fit to measured intermetallics also finds, with a wide scatter. That changes its energy above the hull only where elemental Sn is a competing phase.", "r²SCAN can give a metal moments that are too large, or that the real one lacks, and can choose the wrong order."], "caution": "Some of these results are doubtful; see the notes after them.", "structure": {"cell": {"a": 7.552, "b": 6.087, "c": 10.393, "beta": 114.93}, "sites": [["Zr", "4e", 0.0089, 0.0917, 0.2602], ["Zr", "4e", 0.2062, 0.1181, 0.0421], ["Zr", "4e", 0.3973, 0.651, 0.8685], ["Ti", "4e", 0.1894, 0.6214, 0.0586], ["Sn", "4e", 0.3956, 0.1508, 0.8293]], "relaxed_in": "r²SCAN", "before_relaxation": {"source": "a calculated one from the Alexandria database", "space_group": "P2_1/c", "cell": {"a": 7.565, "b": 6.087, "c": 10.363, "beta": 115.18}, "sites": [["Zr", "4e", 0.0055, 0.0972, 0.2556], ["Zr", "4e", 0.2063, 0.1193, 0.0403], ["Zr", "4e", 0.3951, 0.6485, 0.8673], ["Ti", "4e", 0.1812, 0.621, 0.0533], ["Sn", "4e", 0.397, 0.1484, 0.8288]]}}, "values": {"formation_energy_eV_per_atom": -0.265, "energy_above_hull_meV_per_atom": 73, "cohesive_energy_eV_per_atom": 5.27, "band_gap_eV": 0.0, "states_at_fermi_level_per_eV_per_atom": 0.83, "unenhanced_sommerfeld_coefficient_mJ_per_K2_per_mol_of_atoms": 1.95, "density_g_per_cm3": 6.75, "volume_Å3_per_atom": 21.66, "magnetic_order": "antiferromagnetic", "kind_of_order_is_decided_in_this_method": true, "net_moment_μB_per_formula_unit": 0.0, "formation_energy_with_spin_orbit_eV_per_atom": -0.266, "band_gap_with_spin_orbit_eV": 0.0, "states_at_fermi_level_with_spin_orbit_per_eV_per_atom": 0.83, "dimensions_of_bonding": 3, "is_polar": false, "nearest_neighbours_Å": {"Zr–Ti": 2.86, "Zr–Sn": 3.06}, "neighbours": {"Zr1": "3 Ti (1 at 2.86, 1 at 3.10 and 1 at 3.48 Å), 7 Zr at 3.04 to 3.20 Å and 2 Sn at 3.12 and 3.16 Å [cuboctahedron]", "Zr2": "3 Ti (1 at 3.03, 1 at 3.07 and 1 at 3.15 Å), 3 Sn (1 at 3.06, 1 at 3.11 and 1 at 3.18 Å) and 6 Zr at 3.07 to 3.49 Å", "Zr3": "3 Ti (1 at 3.00, 1 at 3.24 and 1 at 3.33 Å), 5 Zr at 3.04 to 3.49 Å and 4 Sn (1 at 3.06, 2 at 3.07 and 1 at 3.10 Å)", "Ti": "9 Zr at 2.86 to 3.48 Å, 1 Ti at 2.98 Å and 2 Sn at 3.06 and 3.17 Å [cuboctahedron]", "Sn": "9 Zr at 3.06 to 3.18 Å and 2 Ti at 3.06 and 3.17 Å"}, "shortest_distances_of_other_pairs_Å": {"Sn–Sn": 3.71}, "lowest_mixture_of_other_formulas": [{"formula": "Zr5Sn3", "space_group": "P6_3/mcm", "share_of_atoms": 0.533, "formation_energy_eV_per_atom": -0.633, "structure_is_from": "the Materials Project"}, {"formula": "Zr", "share_of_atoms": 0.267}, {"formula": "Ti", "share_of_atoms": 0.2}], "energy_above_that_mixture_meV_per_atom": 73}, "notes_on_the_results": {"notes": ["The formation energy is relative to ω-Zr (lower in r²SCAN than its usual form), ω-Ti (lower in r²SCAN than its usual form) and grey Sn.", "In its magnetic order, a distortion shifts atoms by up to 0.01 Å, which is averaged out in the structure that is given."]}, "run_times": {"relaxation_and_ground_state": ["The learned potential PET-MAD, first guess at the structure, which DFT may not use (20 atoms): 9 s on 4 vCPUs (Intel Xeon).", "r²SCAN single point (20 atoms, 24 k-points, spin-polarised): 71 s on 4 vCPUs (Intel Xeon).", "r²SCAN single point, 31 runs: from 13 s (20 atoms, 120 k-points, light settings) to 3.2 min (40 atoms, 60 k-points, spin-polarised, light settings) on 16 vCPUs (Intel Xeon), summing to 45 min.", "r²SCAN relaxation, 3 runs (spin-polarised): from 2.0 min (40 atoms, 48 k-points, 8 steps) to 6.2 min (40 atoms, 50 k-points, 11 steps) on 16 vCPUs (Intel Xeon), summing to 11 min.", "r²SCAN single point with band energies (40 atoms, 128 k-points, bands at 178 k-points, spin-polarised): 17 min on 16 vCPUs (Intel Xeon).", "r²SCAN single point with density of states (40 atoms, 3×3×3 k-mesh, 6×6×6 k-mesh for the density of states, spin-polarised): 3.2 min on 16 vCPUs (Intel Xeon).", "r²SCAN+SOC single point with density of states (40 atoms, 3×3×3 k-mesh, 6×6×6 k-mesh for the density of states): 16 min on 16 vCPUs (Intel Xeon).", "Together these used 25 vCPU-hours."]}}